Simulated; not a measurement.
{"formula": "Co4Rh", "space_group": "I4/m", "property": "relaxed structure and formation energy", "method": {"name": "r²SCAN", "program": "dft", "known_error": "On magnetic metals in our tests, it missed measured formation enthalpies by 0.08 eV per atom and volumes by 2% on average. Its competing phases and elements may have used one too. Put on one zero, their energies agreed within 0.13 meV per atom in nine of ten, but about one magnetic run in fifty ended in another state."}, "notes": ["A learned potential took the relaxation's first steps, and DFT finished it. No distortion of lower symmetry was looked for, except any that an order of spins or orbitals brings, so the crystal may be unstable against one.", "The hull is built from a list of measured and predicted phases of these elements, in the same method. Most of those were relaxed by a learned potential and then loosely by DFT, which in a few left the potential's cell as it was.", "In our tests the cohesive energies of 22 transition metals missed by 0.4 eV per atom on average, and a compound carries its elements' errors in proportion.", "The states at the Fermi level are averaged over about 0.1 eV.", "The formation energy is relative to ferromagnetic fcc Co (lower in r²SCAN than its usual form) and fcc Rh.", "Our list of phases has no other structure of this formula, so none was compared.", "r²SCAN puts the magnetic metals Cr, Fe and Co too low in energy beside many of their compounds, so one that has been made can seem unstable, most of all where that element is among its competing phases. In our tests, the formation energies of CoSb, Co₂P, Zr₂Co, HfCo₂, FeGe, FeSi and Cr₃Si lay about 0.1 to 0.2 eV per atom above measured ones, but those of Pt's alloys with Cr or Fe (CrPt₃, FePt, FePt₃ and Fe₃Pt) lay about as far below.", "The calculation leaves out spin–orbit coupling, which is strong on Rh, and can change or remove the moments, and with them the order and any gap.", "r²SCAN can give a metal moments that are too large, or that the real one lacks, and can choose the wrong order."], "structure": {"cell": {"a": 5.705, "c": 3.578}, "sites": [["Co", "8h", 0.1953, 0.4019, 0], ["Rh", "2a", 0, 0, 0]], "relaxed_in": "r²SCAN", "before_relaxation": {"source": "a calculated one from the Alexandria database", "space_group": "I4/m", "cell": {"a": 5.722, "c": 3.594}, "sites": [["Co", "8h", 0.194, 0.4036, 0], ["Rh", "2a", 0, 0, 0]]}}, "values": {"formation_energy_eV_per_atom": 0.013, "energy_above_hull_meV_per_atom": 25, "cohesive_energy_eV_per_atom": 4.86, "band_gap_eV": 0.0, "states_at_fermi_level_per_eV_per_atom": 0.75, "unenhanced_sommerfeld_coefficient_mJ_per_K2_per_mol_of_atoms": 1.77, "density_g_per_cm3": 9.66, "volume_Å3_per_atom": 11.64, "magnetic_order": "ferromagnetic", "kind_of_order_is_decided_in_this_method": true, "net_moment_μB_per_formula_unit": 8.59, "dimensions_of_bonding": 3, "is_polar": false, "nearest_neighbours_Å": {"Co–Co": 2.49, "Co–Rh": 2.55}, "neighbours": {"Co": "9 Co at 2.49 to 2.58 Å and 3 Rh (1 at 2.55 and 2 at 2.56 Å) [cuboctahedron]", "Rh": "12 Co (4 at 2.55 and 8 at 2.56 Å) [cuboctahedron]"}, "shortest_distances_of_other_pairs_Å": {"Rh–Rh": 3.58}, "lowest_mixture_of_other_formulas": [{"formula": "Co", "share_of_atoms": 0.567}, {"formula": "Co7Rh6", "space_group": "R-3m", "share_of_atoms": 0.433, "formation_energy_eV_per_atom": -0.029, "structure_is_from": "our own calculations"}], "energy_above_that_mixture_meV_per_atom": 25}, "notes_on_the_results": {"notes": ["The relaxed crystal is itself among the listed phases, one from Alexandria."]}, "run_times": {"relaxation_and_ground_state": ["The learned potential PET-OMat, first guess at the structure, which DFT may not use (5 atoms): 10 s on 4 vCPUs (AMD EPYC).", "r²SCAN single point, 7 runs: from 9 s (5 atoms, 160 k-points, spin-polarised) to 49 s (5 atoms, 768 k-points, spin-polarised, light settings) on 4 vCPUs (AMD EPYC), summing to 2.4 min.", "r²SCAN single point, 6 runs (spin-polarised): from 11 s (20 atoms, 192 k-points, light settings) to 19 s (20 atoms, 360 k-points) on 16 vCPUs (AMD EPYC), summing to 83 s.", "r²SCAN relaxation, 7 runs (spin-polarised): from 11 s (10 atoms, 288 k-points, 3 steps) to 34 s (20 atoms, 200 k-points, 6 steps) on 16 vCPUs (AMD EPYC), summing to 2.4 min.", "r²SCAN single point, 2 runs (spin-polarised, light settings): 27 s (5 atoms, 768 k-points) and 36 s (10 atoms, 384 k-points) on 4 vCPUs (AMD EPYC).", "r²SCAN single point (10 atoms, 384 k-points, spin-polarised, light settings): 48 s on 16 vCPUs (AMD EPYC).", "r²SCAN single point with band energies (5 atoms, 1,440 k-points, bands at 537 k-points, spin-polarised): 21 s on 16 vCPUs (AMD EPYC).", "Together these used 93 vCPU-minutes."]}}